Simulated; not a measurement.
{"step": "MoBr2* + H* → MoBr* + HBr*", "face": "tetragonal MoSi₂(110)", "about": "Part of a network of reactions for the thermal atomic layer deposition of MoSi2 on itself. The slab was cut from the crystal at rev-vdW-DF2's lattice (a = 3.215, c = 7.867 Å), and is 6.8 Å thick, with its lowest 50% of atoms held and Mo and Si outermost. In rev-vdW-DF2 its surface energy is 8% above that of the lowest face that was tried, (112), at chemical potentials midway between those of the film's equilibria with its two neighbouring solids. In rev-vdW-DF2's tests of this slab with Cl, CO and an adatom, a finer k-mesh than the energies' moved an energy of adsorption by up to 0.005 eV (0.2%), a wider cell (where the site was the same) by 0.007 eV (0.3%), and more held layers by 0.04 eV (2.1%), where the percentages are of those energies' mean size. The film is taken to be this form of the crystal, though it may grow in another, or be amorphous.", "method": "Plane-wave PAW DFT in our DFT code. rev-vdW-DF2 made the structures and vibrations, from starts that learned potentials proposed, and r²SCAN+rVV10, optB88-vdW and RPBE are single points on those structures. optB88-vdW is close kin to rev-vdW-DF2, so their agreement shows little, and RPBE has no dispersion, so it binds large fragments too weakly. A star marks what is adsorbed. Each fragment is alone in its cell on a clean face, where a film that grows is crowded and rough. Energies are electronic, with no zero-point energy unless they say so. The slab is Mo28Si56, with its lowest 42 atoms held, in a cell of 1.25 nm² by 22.5 Å, with a dipole correction. Its k-mesh is 2×2 shifted for structures and 3×3 for energies, which are extrapolated from a Gaussian smearing of 0.2 eV. Each energy had a search for lower electronic states. rev-vdW-DF2's also tested for a magnet, and the other methods have spin only where it found one. Wavenumbers are with the slab held still, so by the reduced mass the stretch of a bond to one of its atoms is too low, by up to about half where that atom is much the lighter. Reactants and products are each at their lowest found, and apart, from runs that aren't among those timed here. Atoms count as bonded within 1.22 times the sum of their covalent radii plus 0.1 Å, and hollows of different stacking aren't told apart.", "search": "The learned potential PET-MAD began 36 scans and 80 guesses with the bonds half made, and refined the lowest. DFT tried 1 of the lowest paths, and a lower one may exist. Moves between sites and conformers are taken to be faster than the step. One calculator jumped between all these structures, which is the likely cause of any warning on its trajectory's energy.", "known_errors": ["Against 15 barriers of small molecules on Ru, Rh, Ir and NiAl, derived from measurements (three are those of functionals that match molecular beams, one of them RPBE), the mean absolute error was 0.41 eV (46% of the mean size) in rev-vdW-DF2, 0.50 (55%) in r²SCAN+rVV10, 0.35 (39%) in optB88-vdW and 0.16 (18%) in RPBE. On average rev-vdW-DF2 put the 7 from the gas 0.56 eV (77%) too low, the 5 splittings on the surface 0.29 eV (31%) too low and the 3 recombinations 0.28 eV (22%) too high. In rev-vdW-DF2, 29 differences between them of over 0.2 eV (0.87 on average) were 58% off, and 86% had the right sign. So rev-vdW-DF2 missed our pass mark (0.2 eV and 25%, with differences under 50% off and 85% right in sign). RPBE met it. Trends between faces are barely tested. No measured case had a halogen, a precursor or a large ligand, or was on Mo or a silicide.", "In all 26 whole reactions that were checked against tabulated enthalpies (of metal halides, carbonyls and RuO₄), all four methods put the way from the gaseous precursor to the film too far uphill, by a mean 1.6 to 1.9 eV a molecule (47% to 57% of the mean size). Their spread doesn't show this error, and how it's shared among the steps is unknown.", "A random 162 steps were searched again on PET-MAD alone, about three times as hard and from another seed. In rev-vdW-DF2 its top was over 0.1 eV lower (about 14% of a typical barrier) in 24, and that much higher in 11. Only 10 of the lower ones were converged saddles that lead to the products, and those were at most 0.5 eV lower.", "As a test of the program alone, VASP made r²SCAN+rVV10 single points on the same structures for 1099 steps of smaller fragments without spin. Its barriers differed from our DFT code's by a mean 0.004 eV (0.6% of their mean size), and by at most 0.03."], "outcome": "On the lowest proposed path DFT found no saddle, and its products relaxed straight back to the reactants. The path may rise further, so the barrier is a lower bound for it. The top is no stationary point: DFT relaxed it with its reacting coordinates held where PET-MAD's path was highest, and with springs on any other bond within the adsorbate that was about to part.", "top_above_the_reactants_eV": {"rev-vdW-DF2": 1.98, "r²SCAN+rVV10": 2.05, "optB88-vdW": 2.01, "RPBE": 1.88, "range": "0.17 eV, 9% of their mean size (0.07 eV without RPBE)"}, "reaction_energy_eV": {"rev-vdW-DF2": 1.85, "r²SCAN+rVV10": 1.98, "optB88-vdW": 1.84, "RPBE": 1.52, "range": "0.46 eV, 26% of their mean size (0.14 eV without RPBE)", "signs": "agree"}, "rates": {"about": "By transition-state theory, at kT/h over the highest in free energy of the top and the two sides, with no tunnelling, diffusion or count of equivalent paths. Where two fragments meet, a constant is per site, and is to be multiplied by both coverages. The adsorbate's atoms vibrate harmonically on a rigid slab, with imaginary modes and those under 50 cm⁻¹ raised to that, which understates the entropy of what is loosely bound.", "°C": [200, 300, 400], "forward": {"rev-vdW-DF2_zero_point_change_to_the_top_eV": -0.02, "rev-vdW-DF2_prefactor_over_the_top_at_300_°C_per_s": "1.6e+13", "log10_rate_constant_per_s": {"rev-vdW-DF2": [-7.7, -4.0, -1.4], "r²SCAN+rVV10": [-8.5, -4.6, -2.0], "optB88-vdW": [-8.0, -4.3, -1.7], "RPBE": [-6.6, -3.2, -0.7], "range": [1.9, 1.4, 1.3], "range_without_RPBE": [0.8, 0.6, 0.6]}}, "backward": {"rev-vdW-DF2_zero_point_change_to_the_top_eV": -0.05, "rev-vdW-DF2_prefactor_over_the_top_at_300_°C_per_s": "3.9e+12", "log10_rate_constant_per_s": {"rev-vdW-DF2": [11.8, 11.9, 12.1], "r²SCAN+rVV10": [12.4, 12.4, 12.5], "optB88-vdW": [11.3, 11.6, 11.7], "RPBE": [9.3, 9.9, 10.3], "range": [3.1, 2.5, 2.2], "range_without_RPBE": [1.1, 0.8, 0.8]}}}, "in_rev-vdW-DF2": {"apart": {"MoBr2*": "Mo to 2 Mo and 2 Si; Br to 1 Mo (×2)", "H*": "H to 1 Mo", "MoBr*": "Mo to 1 Mo and 2 Si", "HBr*": "Br to 1 Mo"}, "along_the_path": {"before": {"eV_against_the_top_on_the_structures_mesh": -1.32, "parting_Mo1–Br2_Å": 2.71, "forming_Br2–H4_Å": 2.84, "bonded": "Mo to 2 Mo and 2 Si; Br to 1 Mo (×2); H to 1 Mo and 1 Si"}, "top": {"eV_against_the_top_on_the_structures_mesh": 0.0, "parting_Mo1–Br2_Å": 4.54, "forming_Br2–H4_Å": 1.51, "bonded": "Mo to 2 Mo and 2 Si; Br to 1 Mo (×2); H to 1 Mo"}}, "at_the_top": {"bonds_to_the_slab_Å": {"Mo1–Si(s)": [2.31, 2.33], "Mo1–Mo(s)": [2.52, 3.17], "Br2–Mo(s)": [2.91], "Br3–Mo(s)": [2.72], "H4–Mo(s)": [2.13]}, "own_bonds_Å": {"Mo1–Br3": 2.62, "Br2–H4": 1.51}, "bader_charge_e": -0.64, "bader_charges_e": {"Mo1": 0.1, "Br2": -0.26, "Br3": -0.52, "H4": 0.05}, "work_function_eV": {"clean": 4.45, "with_it": 4.54}, "d_band_centre_of_the_bonded_atoms_when_clean_eV": -0.11, "largest_move_of_a_slab_atom_Å": 0.24, "wavenumbers_cm-1": "406i 5i 38 44 82 85 113 165 177 239 395 1650", "structure_Å": "Mo1 0.00 0.00 1.68; Br2 -1.00 4.28 2.82; Br3 2.26 0.85 2.70; H4 -1.07 5.22 1.65; Si(s) -0.05 1.65 0.03; Si(s) 0.93 -1.30 0.02; Mo(s) -1.71 -0.56 -0.08; Mo(s) 2.51 0.93 -0.01; Mo(s) -0.91 3.98 -0.07"}}, "run_times": ["a search for a fragment's poses with the learned potential PET-MAD (87 atoms): 361 s on 16 vCPUs (Intel Xeon).", "a search for a step's saddles with the learned potential PET-MAD (88 atoms): 4,217 s on 16 vCPUs (Intel Xeon).", "rev-vdW-DF2 search for a saddle and its ends in our DFT code, with the learned potential PET-MAD choosing the steps (88 atoms): 932 s on 16 vCPUs (Intel Xeon).", "rev-vdW-DF2 relaxation of a slab in our DFT code (84 atoms): 23 s on 16 vCPUs (AMD EPYC).", "rev-vdW-DF2 single point on a slab in our DFT code, with a search for lower electronic states, 3 runs (84 to 88 atoms): 35 to 1,181 s each on 16 vCPUs (AMD EPYC, Intel Xeon).", "r²SCAN+rVV10 single point on a slab in our DFT code, with a search for lower electronic states, 2 runs (84 to 88 atoms): 119 to 251 s each on 16 vCPUs (AMD EPYC, Intel Xeon).", "optB88-vdW single point on a slab in our DFT code, with a search for lower electronic states, 2 runs (84 to 88 atoms): 61 to 63 s each on 16 vCPUs (AMD EPYC, Intel Xeon).", "RPBE single point on a slab in our DFT code, with a search for lower electronic states, 2 runs (84 to 88 atoms): 37 to 101 s each on 16 vCPUs (AMD EPYC, Intel Xeon).", "rev-vdW-DF2 force constants of an adsorbate by finite differences in our DFT code (88 atoms): 1,053 s on 16 vCPUs (Intel Xeon)."]}